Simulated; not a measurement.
{"film": "amorphous In–Ga–Zn oxide (In:Ga:Zn = 3:1:1)", "defect": "one H in an oxygen vacancy", "method": "Plane-wave PAW DFT in VASP 6.6.1, with the potentials In_d, Ga_d_GW, Zn, O and H, at 450 eV, in a periodic amorphous cell of about 72 metal atoms, made self-consistent at the one k-point (¼, ¼, ¼). Each run begins with a rough one in PBEsol, which in a charged cell gives a BRMIX warning, as it starts from neutral atoms. Every run is a single point at a structure that r²SCAN relaxed in our DFT code, in a cell that a learned potential had quenched. A defect's structure is a minimum from a search about one site. It needn't be the lowest there, nor its charge the stable one. The cell has one defect for about 100 O, and a uniform background cancels any charge. Its O are matched to the perfect film's by the least movement, which also names any vacant site, and a distance from the defect is from the nearest of that site and its H. r²SCAN and LAK are meta-GGAs, and HSE06 is a screened hybrid. A shift is a core electron's binding energy, as XPS sees it, less its element's mean in the perfect cell. An initial-state shift has no hole, and is that of the depth of r²SCAN's 1s level, for the metals too. A shift with the hole comes from the cost in total energy of taking an electron from one atom's O 1s, In 3d, Ga 2p or Zn 2p shell and out of the cell, while the valence electrons relax, without spin, and the atoms and the other core electrons are held. That cost less the 1s level's depth is set against its mean over eight O, or two atoms of that metal, drawn at random from the perfect cell, and the difference is added to the initial-state shift. A defect's cell is aligned with the perfect one on the levels of the half of the atoms that lie furthest from the defect. The atoms described are any hydroxyl's O, the nearest metal to any H on metal and, where electrons are trapped, the nearby metal or pair of metals whose spheres gain most s electrons in r²SCAN. Beside an H, those must also match the metals that hold the electrons in our DFT code. If that leaves no O or no metal, the most changed one is added, which is that within 4 Å whose 1s level the defect moves most, up or down. In, Ga and Zn count as bonded to O within 2.65, 2.35 and 2.5 Å, and to H within 2.45, 2.2 and 2.25, and H to O within 1.3.", "film's_making": "The film is modelled by 8 cubic, periodic and stoichiometric cells of 168 atoms, with no surface and no hydrogen of their own. A learned potential cooled each from a melt, at 10 K/ps from 1,900 to 700 K, at no pressure. r²SCAN relaxed the cells to zero pressure, though a cube keeps a shear stress of about 1 GPa, and aged them: it put a vacancy (neutral, and +2) or a proton at each O, or a hydride beside each metal atom, relaxed, undid that and relaxed again, and kept any form that was over 0.04 eV lower with no O–O or metal–metal bond. A wider search can still find lower ones. A sputtered or ALD film isn't made so, and its structure may differ.", "known_errors": "An initial-state shift can have the wrong sign beside a defect: in our first 450 or so defects, r²SCAN's hole added 0.4 to 1.0 eV at a hydroxyl, and took 0.3 to 1.0 eV from a metal with trapped electrons, 0.2 ± 0.1 from a hydride's metal and 0.1 ± 0.2 from an O beside a vacancy. Beside a charged defect that was alone, with no free carriers, the shifts would be roughly 0.2 eV higher for each positive charge and lower for each negative one, which can be 100% of them, and that isn't added. The few drawn atoms leave the zero of the shifts with a hole unsure by about 0.04 eV, or 8% of a shift of 0.5 eV. In five defects' cells, a cutoff of 600 eV or four k-points moved r²SCAN's shifts by at most 0.01 eV, or 2% of their mean size. Between gases, such shifts were within about 5% of those of PySCF with all electrons, though each metal had only two or three gases. No larger cell was tried, and no second code has repeated a film.", "lab_check": "Against hydroxyls' measured O 1s shifts in eight crystalline hydroxides and oxyhydroxides, r²SCAN's were 14% (0.16 eV) off on average, mostly too small, which passes our bar of 25%. LAK's and HSE06's were 12% off. In amorphous InGaZnO₄, ZnGa₂O₄ and ZnAl₂O₄, seven separations of O 1s from a metal's line, less the same in that metal's own oxide, were 92% (0.23 eV) off in r²SCAN, which misses that bar, though the sources themselves scatter by 0.1 to 0.3 eV. The shifts of metal–metal bonds in GaSe and InSe had the right sign and were 33% too small, but are too few for a test. No shift at a vacancy or a hydride was checked.", "series": "XPS shifts: single H atoms in oxygen vacancies in amorphous In–Ga–Zn oxide (In:Ga:Zn = 3:1:1)", "cell": {"name": "cell 8, site 148", "atoms_with_no_defect": "In42 Ga14 Zn14 O98", "side_Å": 12.97, "film's_density_g/cm³": 6.27}, "charge": "+1", "hydrogen_is": "H on metal", "metals_about_the_vacant_site_in_the_perfect_film": "InGa2", "atoms_within_4_Å_of_the_defect_or_described_below,_by_their_numbers_in_this_cell,_xyz_in_Å": "the vacant site: 0.06 -0.19 -0.39; H 167: 0.00 0.00 0.00; Ga 50: -1.14 1.01 0.41; Ga 55: -0.65 -0.08 -2.48; O 166: -1.88 -1.07 -1.48; O 150: -1.24 1.73 -1.52; O 84: -1.08 0.49 2.37; In 21: 1.97 -2.00 0.45; O 90: 2.82 -0.14 -0.16; O 114: 1.06 0.83 -2.77; O 116: 1.44 2.60 -0.19; O 161: 0.38 -3.15 -0.38; O 141: 0.28 -1.82 -2.95; O 77: -3.06 0.57 0.61; O 133: -1.17 2.79 1.01; O 140: 1.90 -1.25 2.37; In 30: 2.97 -0.31 -2.22; In 14: 0.76 0.19 3.39; In 39: -1.28 -2.97 -2.01; O 132: -1.52 -2.35 2.22; In 0: 0.48 2.99 -1.96; In 4: -2.84 -0.79 2.19; Zn 68: -1.10 -3.51 0.85; O 153: 2.96 -2.50 -1.46; In 36: 3.33 1.96 0.14; O 91: -1.83 0.63 -3.75; Zn 60: -1.14 2.44 2.95", "atoms": [{"line": "O 1s of atom 166", "is": "the most changed O within 4 Å", "neighbours_(and_how_many_O_each_metal_has)": "Ga at 1.87 Å (5 O), Zn at 1.91 Å (4 O), In at 2.07 Å (6 O)", "from_the_defect_Å": 2.4, "in_the_perfect_film": "Zn at 1.87 Å (4 O), Ga at 1.92 Å (6 O), In at 2.03 Å (6 O)", "moved_from_there_Å": 0.26, "initial-state_shift_in_r²SCAN_eV": -0.5, "of_which_the_change_from_the_perfect_film_eV": 0.48, "shift_with_the_hole_eV": {"r²SCAN": -0.32, "LAK": -0.33, "HSE06": -0.35}}, {"line": "Ga 2p of atom 50", "is": "the nearest metal to an H on metal", "neighbours": "O at 1.88, 1.99, 2.03 and 2.06 Å; H at 1.58 Å; nearest metal Zn at 2.92 Å", "from_the_defect_Å": 1.58, "in_the_perfect_film": "O at 1.85, 1.90, 1.97, 2.00 and 2.01 Å; nearest metal Zn at 2.90 Å", "moved_from_there_Å": 0.04, "initial-state_shift_in_r²SCAN_eV": -0.21, "of_which_the_change_from_the_perfect_film_eV": 0.05, "shift_with_the_hole_eV": {"r²SCAN": -0.34, "LAK": -0.32, "HSE06": -0.39}}], "other_atoms_within_4_Å": {"columns": "the atom (and its neighbours), its distance from the defect in Å, its initial-state shift in r²SCAN, and the change in that from the perfect film, in eV", "rows": ["Ga 55 (5 O, was 6 O) 2.21 0.07 0.39", "O 150 (InGa3) 2.58 0.00 0.14", "O 84 (In2GaZn) 2.65 -0.56 -0.18", "In 21 (5 O) 2.76 -0.03 0.23", "O 90 (In3) 2.77 -0.71 0.21", "O 114 (In2Ga2) 2.78 0.55 0.21", "O 116 (In3) 2.97 -0.63 0.04", "O 161 (In3Zn) 2.98 0.05 0.18", "O 141 (In2Ga, was In3Ga) 3.05 -0.10 0.17", "O 77 (InGa2) 3.18 0.28 0.02", "O 133 (In2GaZn) 3.19 -0.32 0.00", "O 140 (In3) 3.29 -0.18 0.02", "In 30 (6 O) 3.44 0.03 0.07", "In 14 (5 O) 3.48 -0.29 0.02", "In 39 (6 O) 3.49 -0.32 0.14", "O 132 (In2Zn) 3.57 -0.27 -0.04", "In 0 (6 O) 3.57 0.02 0.06", "In 4 (5 O) 3.67 -0.47 -0.09", "Zn 68 (4 O) 3.73 -0.21 0.04", "O 153 (In4) 3.86 0.10 0.11", "In 36 (6 O) 3.86 -0.08 0.12", "O 91 (InGa2) 3.94 -0.40 0.15", "Zn 60 (5 O) 4.00 -0.42 -0.16"]}, "initial-state_shifts_in_r²SCAN_of_the_cell's_97_O": {"mean_change_from_the_perfect_film_of_the_14_within_4_Å_eV": 0.11, "greatest_eV": {"here": 0.93, "at_the_same_sites_in_the_perfect_film": 0.95}, "number_over_+0.8_eV": {"here": 2, "at_the_same_sites_in_the_perfect_film": 2}}, "rough_addition_to_the_shifts_beside_the_defect_if_it_were_alone,_with_no_background_or_free_carriers,_as_a_point_charge_in_the_film's_calculated_static_permittivity_eV": 0.18, "mean_seconds_for_one_hole_on_16_vCPUs,_with_the_last_two_starting_from_r²SCAN's_orbitals": {"the start in PBEsol": 330, "r²SCAN": 516, "LAK": 608, "HSE06": 3509}, "run_times": ["r²SCAN ground state, with core levels and field gradients, in VASP, 2 runs (168 atoms): 666 to 690 s each on 16 vCPUs (AMD EPYC).", "single points with a core hole in r²SCAN, then LAK, then HSE06, in VASP, 2 runs (168 atoms): 4,819 to 5,111 s each on 16 vCPUs (AMD EPYC).", "LAK ground state, with core levels and field gradients, in VASP (168 atoms): 881 s on 16 vCPUs (AMD EPYC).", "HSE06 ground state, with core levels and field gradients, in VASP (168 atoms): 2,929 s on 16 vCPUs (AMD EPYC)."]}